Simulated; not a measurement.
{"formula": "La8FeIn2", "space_group": "C2/m", "property": "magnetic ground state among collinear orders", "method": {"name": "r²SCAN", "program": "dft", "known_error": "On metals of V to Ni other than oxides and halides in our tests, it told rightly whether a magnet has a net moment or is an antiferromagnet in 82 of 96, made strong magnets' net moments 14% too large on average, and gave moments to 13 of 22 that have no magnetic order. Its competing phases and elements may have used any of our builds. Put on one zero, their energies agreed within 0.13 meV per atom in nine of ten, but about one magnetic run in fifty ended in another state."}, "notes": ["The moments are spins alone, and a site's is that within a sphere whose radius is about 0.4 of its atom's shortest bond.", "A label such as La1 counts that element's sites, in the structure's order.", "r²SCAN puts the magnetic metals Cr, Fe and Co too low in energy beside many of their compounds, so one that has been made can seem unstable, most of all where that element is among its competing phases.", "Plain r²SCAN's moments in the antiferromagnetic metals that we tested were about right where the measured ones are large, but 1 to 2 μB too high where those are about 2 μB or less. Plain r²SCAN also gives moments, small or large, to many metals that have no magnetic order."], "caution": "Some of these results are doubtful; see the notes after them.", "structure": {"cell": {"a": 18.845, "b": 5.673, "c": 6.974, "beta": 111.43}, "sites": [["La", "4i", 0.0882, 0, 0.7896], ["La", "4i", 0.1461, 0, 0.3732], ["La", "4i", 0.2879, 0, 0.8189], ["La", "4i", 0.4985, 0, 0.7792], ["Fe", "2a", 0, 0, 0], ["In", "4i", 0.3256, 0, 0.3353]], "relaxed_in": "r²SCAN", "starting_structure": "a calculated one from the Alexandria database"}, "values": {"magnetic_order": "antiferromagnetic", "kind_of_order_is_decided_in_this_method": true, "net_moment_μB_per_formula_unit": 0.0, "site_moments_μB": {"La1": [0.07, -0.07], "La2": [0.06, -0.06], "Fe": [1.81, -1.81]}, "list_of_orders": [{"order": "the ground state's order (spins opposed in all of the Fe–Fe pairs at 5.69 Å, all at 6.96 Å and half at 9.82 Å)", "energy_meV_per_magnetic_atom": -8.7}, {"order": "spins opposed in all of the Fe–Fe pairs at 5.69 Å, none at 6.96 Å and half at 9.82 Å", "energy_meV_per_magnetic_atom": -3.4}, {"order": "parallel spins", "energy_meV_per_magnetic_atom": 0}, {"order": "spins opposed in none of the Fe–Fe pairs at 5.69 Å, all at 6.96 Å and none at 9.82 Å", "energy_meV_per_magnetic_atom": 10.8}]}, "ground_state": {"method": "r²SCAN", "program": "dft", "energy_above_hull_meV_per_atom": 62}, "notes_on_the_results": {"notes": ["By their coarse meshes of k-points, the list's energies can be several meV off.", "Spins are opposed in all of the Fe–Fe pairs at 5.67 Å and in all at 6.97 Å. The spins form alternating (1 1 −1) layers, 4.4 Å apart.", "This is the lowest state found from 11 collinear starts. The list's distances and energies, per Fe, are from rougher runs with fewer k-points, on the structure relaxed from parallel spins. With the two compared states relaxed and with the full k-points, this state lies 6.3 meV per Fe below parallel spins. The list leaves out further states, from +11.6 up."]}}